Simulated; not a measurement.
{"formula": "C12H13NO5", "space_group": "P2_1", "property": "Bader charges", "method": {"name": "r²SCAN+rVV10, with Bader's analysis of the density", "program": "our DFT code", "known_error": "In our tests on over 100 crystals, our DFT code's and VASP's mean charges of an element differed by 0.01 e in the median, and by about 0.3 e at most, in perchlorates, where our DFT code's match a calculation with all the electrons."}, "notes": ["Sites are numbered by element in the order of the structure's list, and are given only where an element's atoms differ by 0.05 e or more.", "A Bader charge is not an oxidation state: in a salt it's usually smaller, and in an alloy it also counts how the atoms share the space.", "Our own script averages the atoms' charges, and gives any maximum of the density on a bond between two like atoms of a non-metal or metalloid to those atoms.", "The remaining notes are on the crystal's structure and ground state.", "In a crystal of molecules, the gap in r²SCAN+rVV10 was typically 35 to 45% narrower than by G₀W₀ in our tests."], "values": {"mean_charges_e": {"C": 0.47, "H": 0.11, "O": -1.15, "N": -1.31}, "charges_of_unlike_sites_e": {"C1": 0.58, "C2": 0.47, "C3": 0.46, "C4": 0.54, "C5": -0.03, "C6": 0.49, "C7": 0.54, "C8": -0.02, "C9": -0.02, "C10": 0.51, "C11": 1.69, "C12": 0.44, "H1": 0.61, "H2": 0.05, "H3": 0.06, "H4": 0.04, "H5": 0.07, "H6": 0.02, "H7": 0.13, "H8": 0.07, "H9": 0.09, "H10": 0.05, "H11": 0.1, "H12": 0.05, "H13": 0.08, "O1": -1.19, "O2": -1.1, "O3": -1.1, "O4": -1.22, "O5": -1.15}, "mean_basin_volumes_Å3": {"C": 8.6, "H": 6.2, "O": 14.6, "N": 14.7}}, "structure": {"cell": {"a": 7.455, "b": 6.214, "c": 11.951, "beta": 98.1}, "sites": [["C", "2a", 0.0159, 0, 0.3417], ["C", "2a", 0.1092, 0.6449, 0.6002], ["C", "2a", 0.106, 0.3074, 0.6963], ["C", "2a", 0.167, 0.5131, 0.0206], ["C", "2a", 0.2407, 0.5644, 0.1306], ["C", "2a", 0.2555, 0.4907, 0.5677], ["C", "2a", 0.2692, 0.8269, 0.9505], ["C", "2a", 0.3326, 0.7591, 0.1491], ["C", "2a", 0.3506, 0.8909, 0.0568], ["C", "2a", 0.3754, 0.8221, 0.6469], ["C", "2a", 0.4009, 0.8264, 0.2673], ["C", "2a", 0.4352, 0.5968, 0.623], ["H", "2a", 0.0081, 0.6216, 0.8085], ["H", "2a", 0.0365, 0.7298, 0.5276], ["H", "2a", 0.0329, 0.1564, 0.7001], ["H", "2a", 0.1277, 0.9484, 0.405], ["H", "2a", 0.0939, 0.3633, 0.0021], ["H", "2a", 0.1848, 0.3426, 0.779], ["H", "2a", 0.2236, 0.4574, 0.2001], ["H", "2a", 0.2555, 0.4747, 0.4768], ["H", "2a", 0.2739, 0.9264, 0.8762], ["H", "2a", 0.3693, 0.9226, 0.5712], ["H", "2a", 0.4218, 0.0427, 0.0685], ["H", "2a", 0.4628, 0.8994, 0.7159], ["H", "2a", 0.4566, 0.0883, 0.4293], ["O", "2a", 0.0925, 0.0982, 0.2537], ["O", "2a", 0.2, 0.7951, 0.6789], ["O", "2a", 0.2225, 0.2838, 0.6118], ["O", "2a", 0.3637, 0.734, 0.3502], ["O", "2a", 0.4956, 0.5011, 0.7314], ["N", "2a", 0.1773, 0.6426, 0.9325]], "relaxed_in": "r²SCAN+rVV10", "starting_structure": "a measured one from the Crystallography Open Database"}, "ground_state": {"method": "r²SCAN+rVV10", "program": "our DFT code", "energy_above_hull_meV_per_atom": 259, "magnetic_order": "none"}, "notes_on_the_results": {"notes": ["The remaining notes are on the crystal's structure and ground state.", "Its volume ends 6% smaller than in the measured structure from which it began. The calculation leaves out thermal and zero-point expansion."]}, "run_times": {"this_property": ["Our DFT code, r²SCAN+rVV10 single point with Bader charges (62 atoms, 80 k-points): 49 s on 16 vCPUs (Intel Xeon)."]}}